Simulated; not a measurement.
{"step": "MoOCl3* → MoCl3* + O*", "covered_by": "B*, 26 in the cell, or 23.2 a nm²", "face": "Mo(110)", "about": "Part of a network of reactions for the thermal atomic layer deposition of Mo on itself. The slab was cut from the crystal at rev-vdW-DF2's lattice (a = 3.149 Å), and is 6.7 Å thick, with its lowest 50% of atoms held. In rev-vdW-DF2's tests of this slab with Cl, CO and an adatom, a finer k-mesh than the energies' moved an energy of adsorption by up to 0.03 eV (1.5%), a wider cell (where the site was the same) by 0.02 eV (0.8%), and more held layers by 0.02 eV (0.9%), where the percentages are of those energies' mean size. ", "method": "Plane-wave PAW DFT in our DFT code. rev-vdW-DF2 made the structures and vibrations, from starts that learned potentials proposed, and r²SCAN+rVV10, optB88-vdW and RPBE are single points on those structures. optB88-vdW is close kin to rev-vdW-DF2, so their agreement shows little. RPBE has no dispersion, so it binds large fragments too weakly, to the slab and to each other. A star marks what is adsorbed. Energies are electronic, with no zero-point energy unless they say so. PET-MAD ran with D3 dispersion. The slab is Mo64, with its lowest 32 atoms held, in a cell of 1.12 nm² by 25 Å, with a dipole correction. Its k-mesh is 2×2 shifted for structures and 3×3 for energies, which are extrapolated from a Gaussian smearing of 0.2 eV. Each energy had a search for lower electronic states. rev-vdW-DF2's also tested for a magnet, and the other methods have spin only where it found one. In a bond or a structure the slab's atoms are marked (s) and the layer's (l), and z is from the slab's highest atom under the layer alone. Atoms count as bonded within 1.22 times the sum of their covalent radii plus 0.1 Å, and hollows of different stacking aren't told apart. Wavenumbers are with the slab held still, so by the reduced mass the stretch of a bond to one of its atoms is too low, by up to about half where that atom is much the lighter. The layer is held still too, so the stretch of a heavy atom's bond to one of its light atoms can be several times too low. The layer serves as the surface. Its atoms stay near their places in the lowest arrangement found in which all touch the slab, and none of the slab's moves by over about 1.8 Å. Each energy is taken against that layer alone. Whatever the equation names is added to the whole layer. Whether such a layer would form, or last at a process's temperature, isn't tested here. Each reactant and product is at its lowest found, in a cell of its own with the whole layer.", "the_layer_alone_in_rev-vdW-DF2": {"copies_by_their_bonds": {"B to 3 Mo": 22, "B to 4 Mo": 4}, "contacts_of_bonding_length_between_copies": {"B–B": 40}}, "search": "The learned potential PET-MAD began 18 scans and 40 guesses with the bonds half made, and refined the lowest. DFT tried 3 of its lowest paths, and a lower one may exist. Moves between sites are taken to be faster than the step.", "known_errors": ["Against 15 barriers of small molecules on Ru, Rh, Ir and NiAl, derived from measurements (three are those of functionals that match molecular beams, one of them RPBE), the mean absolute error was 0.41 eV (46% of the mean size) in rev-vdW-DF2, 0.50 (55%) in r²SCAN+rVV10, 0.35 (39%) in optB88-vdW and 0.16 (18%) in RPBE. On average rev-vdW-DF2 put the 7 from the gas 0.56 eV (77%) too low, the 5 splittings on the surface 0.29 eV (31%) too low and the 3 recombinations 0.28 eV (22%) too high. In rev-vdW-DF2, 29 differences between them of over 0.2 eV (0.87 on average) were 58% off, and 86% had the right sign. So rev-vdW-DF2 missed our pass mark (0.2 eV and 25%, with differences under 50% off and 85% right in sign). RPBE met it. Trends between faces are barely tested. No measured case had a halogen, a precursor or a large ligand, or was on Mo or a silicide.", "In all 26 whole reactions that were checked against tabulated enthalpies (of metal halides, carbonyls and RuO₄), all four methods put the way from the gaseous precursor to the film too far uphill, by a mean 1.6 to 1.9 eV a molecule (47% to 57% of the mean size). Their spread doesn't show this error, and how it's shared among the steps is unknown.", "That check is of clean faces. Among spectators only two values were checked, water's binding among O on Ru and CO's barrier to burning among O on Rh (with 0.44 of a layer, against the measured 0.5), and the mean absolute error was 0.18 eV (20% of the mean size) in rev-vdW-DF2, 0.33 (37%) in r²SCAN+rVV10, 0.18 (21%) in optB88-vdW and 0.27 (30%) in RPBE. These are too few for a pass.", "A lower arrangement may exist. A fragment that is no step's reactant has seldom had such a start.", "Of 161 random states and tops on covered faces, a search twice as long from another seed found one lower by over 0.1 eV for 29 (18%), by 1.12 eV at most, and only a higher one for 25. It found one for 1 of the 2 that had none.", "In 14 random cases with no spin in the narrower cells, VASP's r²SCAN+rVV10 gave the saddles' heights over their two ends within 0.008 eV of this program's on average (1.0% of their mean size), and 0.04 eV at worst."], "outcome": "The top is a saddle that was converged on DFT's forces, with a negative curvature along its mode. DFT relaxations from its two sides gave the structures before and after it. Those could stop at 0.05 eV/Å, so either may be a shelf and no true minimum.", "top_above_the_reactants_eV": {"covered": {"r²SCAN+rVV10": 1.21, "optB88-vdW": 1.03, "RPBE": 0.88}, "clean": {"rev-vdW-DF2": 0.57, "r²SCAN+rVV10": 0.62, "optB88-vdW": 0.53, "RPBE": 0.46}}, "top_above_the_free_molecule_eV": {"covered": {"r²SCAN+rVV10": -2.28, "optB88-vdW": -2.16, "RPBE": -0.71, "signs": "agree"}, "clean": {"rev-vdW-DF2": -4.8, "r²SCAN+rVV10": -5.2, "optB88-vdW": -4.75, "RPBE": -2.72}}, "rise_of_the_top_from_the_clean_face_eV": {"r²SCAN+rVV10": 2.91, "optB88-vdW": 2.59, "RPBE": 2.01, "signs": "agree"}, "rates": {"about": "By transition-state theory, at kT/h over the highest in free energy of the top and the two sides, with no tunnelling, diffusion or count of equivalent paths. Where two fragments meet, a constant is per site, and is to be multiplied by both coverages. The adsorbate's atoms vibrate harmonically on a rigid slab, with imaginary modes and those under 50 cm⁻¹ raised to that, which understates the entropy of what is loosely bound. They leave out the layer's own vibrations and the entropy of its arrangements. The products apart have no energy here, so no rise to them is counted.", "°C": [200, 300, 400], "forward": {"rev-vdW-DF2_zero_point_change_to_the_top_eV": -0.03, "rev-vdW-DF2_prefactor_over_the_top_at_300_°C_per_s": "5.7e+13", "log10_rate_constant_per_s": {"rev-vdW-DF2": [0.0, 2.4, 4.2], "r²SCAN+rVV10": [1.1, 3.4, 5.0], "optB88-vdW": [3.1, 5.0, 6.3], "RPBE": [4.6, 6.2, 7.4], "range": [4.6, 3.8, 3.2], "range_without_RPBE": [3.1, 2.6, 2.1]}}, "from_the_gas": {"about": "Of an ideal gas that is trapped at every collision, and then either leaves or takes this step, on 15 sites a nm².", "collisions_per_site_and_s_at_10_Pa": [5500.0, 5000.0, 4600.0], "log10_chance_per_collision": {"rev-vdW-DF2": [0.0, 0.0, 0.0], "r²SCAN+rVV10": [0.0, 0.0, 0.0], "optB88-vdW": [0.0, 0.0, 0.0], "RPBE": [-0.3, -1.2, -1.9], "range": [0.3, 1.2, 1.9], "range_without_RPBE": [0.0, 0.0, 0.0]}}}, "in_rev-vdW-DF2": {"apart": {"MoOCl3*": "Mo to 6 B and 1 Mo; Cl to 1 B (×2); O to 2 B"}, "along_the_path": {"before": {"eV_against_the_top_on_the_structures_mesh": -0.16, "parting_Mo1–O5_Å": 2.35, "bonded": "Mo to 2 B; O to 2 B"}, "top": {"eV_against_the_top_on_the_structures_mesh": 0.0, "parting_Mo1–O5_Å": 3.08, "bonded": "Mo to 2 B; O to 2 B"}, "after": {"eV_against_the_top_on_the_structures_mesh": -1.12, "parting_Mo1–O5_Å": 4.23, "bonded": "Mo to 6 B and 1 Mo; O to 2 B"}}, "at_the_top": {"bonds_to_the_slab_Å": {"Mo1–B(l)": [2.25, 2.29], "O5–B(l)": [1.38, 1.45]}, "own_bonds_Å": {"Mo1–Cl2": 2.24, "Mo1–Cl3": 2.24, "Mo1–Cl4": 2.26}, "bader_charge_e": -1.22, "bader_charges_e": {"Mo1": 1.59, "Cl2": -0.4, "Cl3": -0.4, "Cl4": -0.4, "O5": -1.6}, "work_function_eV": {"the_layer_alone": 5.95, "with_it": 5.78}, "moment_of_the_cell_μB": 1.0, "wavenumbers_cm-1": "30i 41 51 83 92 101 112 123 184 295 372 401 405 571 757", "structure_Å": "Mo1 0.00 0.00 3.69; Cl2 1.83 -0.80 4.71; Cl3 -0.26 2.01 4.64; Cl4 -1.78 -1.16 4.47; O5 0.05 -2.91 2.68; B(l) -0.60 -0.49 1.58; B(l) 1.03 0.23 1.66; B(l) -0.81 -2.34 1.66; B(l) 0.78 -3.41 1.61"}}, "doubts": ["Some of these results are doubtful; see the notes after them."], "notes_on_the_results": {"doubts": ["In rev-vdW-DF2 1 of 5 starts of MoOCl3* on the clean face didn't stay as they were. The lowest of those became MoOCl2* + Cl*, 0.23 eV below the given state, which may be short-lived.", "On PET-MAD 60 of 64 starts of MoOCl3* on the clean face broke up, so it may split as it lands. Its state is only the lowest that stayed whole."]}, "run_times": ["a search for a fragment's layers with the learned potential PET-MAD (90 atoms): 1,291 s on 16 vCPUs (AMD EPYC).", "anneals by molecular dynamics, and relaxations with a learned potential, and not DFT (90 atoms): 108 s on one shared H100.", "relaxations with a learned potential, and not DFT (90 atoms): 1 s on one shared H100.", "rev-vdW-DF2 relaxation of a slab in our DFT code, 5 runs (90 atoms): 45 to 67 s each on 16 vCPUs (AMD EPYC).", "rev-vdW-DF2 single point on a slab in our DFT code, with a search for lower electronic states, 5 runs (90 to 95 atoms): 34 to 510 s each on 16 vCPUs (AMD EPYC, Intel Xeon).", "a search for a fragment's poses with the learned potential PET-MAD (95 atoms): 1,388 s on 16 vCPUs (Intel Xeon).", "a search for a step's saddles with the learned potential PET-MAD (95 atoms): 2,372 s on 16 vCPUs (Intel Xeon).", "rev-vdW-DF2 search for a saddle and its ends in our DFT code, with the learned potential PET-MAD choosing the steps, 2 runs (95 atoms): 1,330 to 4,416 s each on 16 vCPUs (AMD EPYC, Intel Xeon).", "r²SCAN+rVV10 single point on a slab in our DFT code, with a search for lower electronic states, 3 runs (90 to 95 atoms): 268 to 578 s each on 16 vCPUs (AMD EPYC, Intel Xeon).", "optB88-vdW single point on a slab in our DFT code, with a search for lower electronic states, 3 runs (90 to 95 atoms): 79 to 916 s each on 16 vCPUs (AMD EPYC, Intel Xeon).", "RPBE single point on a slab in our DFT code, with a search for lower electronic states, 3 runs (90 to 95 atoms): 146 to 260 s each on 16 vCPUs (AMD EPYC, Intel Xeon).", "rev-vdW-DF2 force constants of an adsorbate by finite differences in our DFT code, 2 runs (95 atoms): 689 to 956 s each on 16 vCPUs (AMD EPYC)."]}